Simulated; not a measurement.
{"formula": "Y3Ni4Ge2Si2", "space_group": "Immm", "property": "Bader charges", "method": {"name": "r²SCAN, with Bader's analysis of the density", "program": "our DFT code", "known_error": "In our tests on over 100 crystals, our DFT code's and VASP's mean charges of an element differed by 0.01 e in the median, and by about 0.3 e at most, in perchlorates, where our DFT code's match a calculation with all the electrons."}, "notes": ["A Bader charge is not an oxidation state: in a salt it's usually smaller, and in an alloy it also counts how the atoms share the space.", "Our own script averages the atoms' charges, and gives any maximum of the density on a bond between two like atoms of a non-metal or metalloid to those atoms.", "Electrons between the atoms, as in an electride, count as an atom's unless the density has a maximum there."], "structure": {"cell": {"a": 4.006, "b": 6.61, "c": 13.486}, "sites": [["Y", "2a", 0, 0, 0], ["Y", "4j", 0.5, 0, 0.3706], ["Ni", "8l", 0, 0.3048, 0.3162], ["Ge", "4h", 0, 0.1941, 0.5], ["Si", "4i", 0, 0, 0.2178]], "relaxed_in": "r²SCAN", "starting_structure": "a calculated one from the Open Quantum Materials Database"}, "values": {"mean_charges_e": {"Y": 1.65, "Ni": -0.46, "Ge": -1.21, "Si": -0.36}, "mean_basin_volumes_Å3": {"Y": 14.3, "Ni": 14.4, "Ge": 22.8, "Si": 16.3}}, "ground_state": {"method": "r²SCAN", "program": "our DFT code", "energy_above_hull_meV_per_atom": 47, "magnetic_order": "none"}, "run_times": {"this_property": ["Our DFT code, r²SCAN single point with Bader charges (11 atoms, 480 k-points): 45 s on 4 vCPUs (AMD EPYC)."]}}